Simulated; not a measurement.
{"formula": "Ba4In3Ge", "space_group": "Pmm2", "property": "magnetic ground state among collinear orders", "method": {"name": "r²SCAN", "program": "dft", "known_error": "On metals with no moment on V to Ni or in an f shell in our tests, it told rightly whether a magnet has a net moment or is an antiferromagnet in 4 of 7, gave moments to 7 of 18 that have no magnetic order, and made weak magnets' moments several times too large. Its competing phases and elements may have used any of our builds. Put on one zero, their energies agreed within 0.13 meV per atom in nine of ten, but about one magnetic run in fifty ended in another state."}, "notes": ["The moments are spins alone, and a site's is that within a sphere whose radius is about 0.4 of its atom's shortest bond.", "A label such as In1 counts that element's sites, in the structure's order."], "caution": "Some of these results are doubtful; see the notes after them.", "values": {"magnetic_order": "antiferromagnetic", "kind_of_order_is_decided_in_this_method": true, "net_moment_μB_per_formula_unit": 0.0, "site_moments_μB": {"In1": [0.12, -0.12], "In2": [0.1, -0.1], "In3": [0.13, -0.13]}, "list_of_orders": [{"order": "the ground state's order", "energy_meV_per_magnetic_atom": -24}, {"order": "parallel spins", "energy_meV_per_magnetic_atom": 0}, {"order": "no moments", "energy_meV_per_magnetic_atom": 21}]}, "structure": {"cell": {"a": 4.8, "b": 5.036, "c": 13.116}, "sites": [["Ba", "1a", 0, 0, 0], ["Ba", "1b", 0, 0.5, 0.4916], ["Ba", "1c", 0.5, 0, 0.262], ["Ba", "1d", 0.5, 0.5, 0.7894], ["In", "1a", 0, 0, 0.7062], ["In", "1b", 0, 0.5, 0.1956], ["In", "1c", 0.5, 0, 0.5698], ["Ge", "1d", 0.5, 0.5, 0.0664]], "relaxed_in": "r²SCAN", "starting_structure": "a calculated one from the Alexandria database"}, "ground_state": {"method": "r²SCAN", "program": "dft", "energy_above_hull_meV_per_atom": 36}, "notes_on_the_results": {"notes": ["By their coarse meshes of k-points, the list's energies can be several meV off.", "Spins are opposed in all of the In1–In3 pairs at 2.99 Å. The spins form alternating (012) layers, 1.0 to 1.9 Å apart. Only some starts reach its moments, and DFT often gives such a metal moments that the real one lacks, so this one's may not be real.", "This is the lowest state found from seven collinear starts. The list's distances and energies, per In, are from rougher runs with fewer k-points, on the structure relaxed from parallel spins. With the two compared states relaxed and with the full k-points, this state lies 32 meV per In below parallel spins.", "In its magnetic order, a distortion shifts atoms by up to 0.01 Å, which is averaged out in the structure that is given."]}}